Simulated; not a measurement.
{"formula": "Ba2SrAl2Si2", "space_group": "Immm", "property": "relaxed structure and formation energy", "method": {"name": "r²SCAN", "program": "dft", "known_error": "On alloys and other crystals with few anions or none in our tests, it missed measured formation enthalpies by 0.05 eV per atom and volumes by 1.5% on average. Its competing phases and elements may have used one too. Put on one zero, their energies agreed within 0.13 meV per atom in nine of ten, but about one magnetic run in fifty ended in another state."}, "notes": ["A learned potential took the relaxation's first steps, and DFT finished it. No distortion of lower symmetry was looked for, except any that an order of spins or orbitals brings, so the crystal may be unstable against one.", "The hull is built from a list of measured and predicted phases of these elements, in the same method. Most of those were relaxed by a learned potential and then loosely by DFT, which in a few left the potential's cell as it was.", "The states at the Fermi level are averaged over about 0.1 eV.", "The formation energy is relative to bcc Ba, fcc Sr (ferromagnetic in r²SCAN, unlike the real metal; the moments lower that metal by about 8 meV per Sr atom), fcc Al and diamond Si.", "Our list of phases has no other structure of this formula, so none was compared."], "structure": {"cell": {"a": 4.265, "b": 4.972, "c": 19.987}, "sites": [["Ba", "4i", 0, 0, 0.184], ["Sr", "2b", 0, 0.5, 0.5], ["Al", "4j", 0.5, 0, 0.4363], ["Si", "4i", 0, 0, 0.3689]], "relaxed_in": "r²SCAN", "before_relaxation": {"source": "a calculated one from the Open Quantum Materials Database", "space_group": "Immm", "cell": {"a": 4.269, "b": 4.947, "c": 20.032}, "sites": [["Ba", "4i", 0, 0, 0.1846], ["Sr", "2b", 0, 0.5, 0.5], ["Al", "4j", 0.5, 0, 0.4362], ["Si", "4i", 0, 0, 0.3686]]}}, "values": {"formation_energy_eV_per_atom": -0.467, "energy_above_hull_meV_per_atom": 1, "cohesive_energy_eV_per_atom": 3.67, "band_gap_eV": 0.0, "states_at_fermi_level_per_eV_per_atom": 0.31, "unenhanced_sommerfeld_coefficient_mJ_per_K2_per_mol_of_atoms": 0.74, "density_g_per_cm3": 3.7, "volume_Å3_per_atom": 30.27, "magnetic_order": "none", "dimensions_of_bonding": 3, "is_polar": false, "nearest_neighbours_Å": {"Al–Si": 2.52, "Ba–Si": 3.44, "Sr–Al": 3.51}, "neighbours": {"Ba": "5 Si (4 at 3.44 and 1 at 3.69 Å), 2 Al at 3.46 Å, 6 Ba (4 at 4.20 and 2 at 4.26 Å) and 2 Sr at 4.25 Å", "Sr": "8 Al at 3.51 Å, 4 Si at 3.61 Å, 4 Ba at 4.25 Å and 2 Sr at 4.26 Å", "Al": "2 Si at 2.52 Å, 1 Al at 2.54 Å, 2 Ba at 3.46 Å and 4 Sr at 3.51 Å", "Si": "2 Al at 2.52 Å (115° apart), 5 Ba (4 at 3.44 and 1 at 3.69 Å) and 2 Sr at 3.61 Å"}, "lowest_mixture_of_other_formulas": [{"formula": "Ba3Al2Si2", "space_group": "Immm", "share_of_atoms": 0.667, "formation_energy_eV_per_atom": -0.46, "structure_is_from": "the Materials Project"}, {"formula": "Sr3Al2Si2", "space_group": "Immm", "share_of_atoms": 0.333, "formation_energy_eV_per_atom": -0.483, "structure_is_from": "the Materials Project"}], "energy_above_that_mixture_meV_per_atom": 1}, "notes_on_the_results": {"notes": ["No moments survive from a start with parallel spins."]}, "run_times": {"relaxation_and_ground_state": ["The learned potential PET-MAD, first guess at the structure, which DFT may not use (7 atoms): 11 s on 4 vCPUs (AMD EPYC).", "r²SCAN single point, 4 runs (7 atoms): from 9 s (48 k-points, spin-polarised) to 20 s (480 k-points) on 4 vCPUs (AMD EPYC), summing to 52 s.", "r²SCAN relaxation (7 atoms, 240 k-points, 4 steps): 9 s on 16 vCPUs (AMD EPYC).", "r²SCAN single point with band energies (7 atoms, 200 k-points, bands at 186 k-points): 9 s on 16 vCPUs (AMD EPYC).", "Together these used 9.0 vCPU-minutes."]}}